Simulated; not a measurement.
{"formula": "Ba8RhAu2Sn", "space_group": "P2/m", "property": "relaxed structure and formation energy", "method": {"name": "r²SCAN", "program": "dft", "known_error": "On alloys and other crystals with few anions or none in our tests, it missed measured formation enthalpies by 0.05 eV per atom and volumes by 1.5% on average. Its competing phases and elements may have used any of our builds. Put on one zero, their energies agreed within 0.13 meV per atom in nine of ten, but about one magnetic run in fifty ended in another state."}, "notes": ["DFT took every step of the relaxation. No distortion of lower symmetry was looked for, except any that an order of spins or orbitals brings, so the crystal may be unstable against one.", "The values with spin–orbit coupling rest on a further run, with no atom moved. All the others leave it out.", "The hull is built from a list of measured and predicted phases of these elements, in the same method. Most of those were relaxed by a learned potential and then loosely by DFT, which in a few left the potential's cell as it was.", "In our tests the cohesive energies of 22 transition metals missed by 0.4 eV per atom on average, and a compound carries its elements' errors in proportion.", "The states at the Fermi level are averaged over about 0.1 eV.", "A label such as Ba1 counts that element's sites, in the structure's order.", "The formation energy is relative to bcc Ba, fcc Rh, fcc Au and grey Sn.", "Our list of phases has no other structure of this formula, so none was compared.", "r²SCAN puts grey tin, the reference for Sn, about 0.1 eV per atom too far below white tin, the metal (against the real difference in Mehl et al., arXiv:2010.07168). So a metal's formation energy can be about 0.1 eV too high for each Sn atom, as our fit to measured intermetallics also finds, with a wide scatter. That changes its energy above the hull only where elemental Sn is a competing phase."], "values": {"formation_energy_eV_per_atom": -0.457, "energy_above_hull_meV_per_atom": 89, "cohesive_energy_eV_per_atom": 3.11, "band_gap_eV": 0.0, "states_at_fermi_level_per_eV_per_atom": 0.85, "unenhanced_sommerfeld_coefficient_mJ_per_K2_per_mol_of_atoms": 2.01, "density_g_per_cm3": 4.82, "volume_Å3_per_atom": 49.25, "magnetic_order": "none", "formation_energy_with_spin_orbit_eV_per_atom": -0.454, "band_gap_with_spin_orbit_eV": 0.0, "states_at_fermi_level_with_spin_orbit_per_eV_per_atom": 0.84, "dimensions_of_bonding": 3, "is_polar": false, "nearest_neighbours_Å": {"Ba–Rh": 3.03, "Ba–Au": 3.31, "Ba–Sn": 3.39}, "neighbours": {"Ba1": "1 Rh at 3.17 Å and 2 Au at 3.38 Å", "Ba2": "2 Au at 3.31 Å and 1 Sn at 3.39 Å", "Ba3": "1 Rh at 3.03 Å, 1 Au at 3.33 Å and 1 Sn at 3.46 Å", "Rh": "6 Ba (4 at 3.03 and 2 at 3.17 Å) [octahedron, angles 87 to 93°]", "Au": "6 Ba (2 at 3.31, 2 at 3.33 and 2 at 3.38 Å) [octahedron, angles 80 to 96°]", "Sn": "6 Ba (2 at 3.39 and 4 at 3.46 Å) [octahedron, angles 74 to 106°]"}, "lowest_mixture_of_other_formulas": [{"formula": "Ba6RhAu2", "space_group": "P2_1/c", "share_of_atoms": 0.75, "formation_energy_eV_per_atom": -0.472, "structure_is_from": "OQMD"}, {"formula": "Ba2Sn", "space_group": "Pnma", "share_of_atoms": 0.25, "formation_energy_eV_per_atom": -0.769, "structure_is_from": "the Materials Project"}], "energy_above_that_mixture_meV_per_atom": 89, "lower_form_from_a_second_start": {"space_group": "P2/m", "cell": {"a": 7.962, "b": 10.951, "c": 5.801, "beta": 90.18}, "sites": [["Ba", "2m", 0.2355, 0, 0.5001], ["Ba", "2n", 0.256, 0.5, 0.5009], ["Ba", "4o", 0.2441, 0.2302, 0.0002], ["Rh", "1a", 0, 0, 0], ["Au", "2l", 0.5, 0.2433, 0.5], ["Sn", "1b", 0, 0.5, 0]]}}, "structure": {"cell": {"a": 7.692, "b": 9.936, "c": 7.734, "beta": 91.15}, "sites": [["Ba", "2m", 0.2782, 0, 0.7026], ["Ba", "2n", 0.293, 0.5, 0.6781], ["Ba", "4o", 0.2016, 0.2218, 0.1842], ["Rh", "1a", 0, 0, 0], ["Au", "2l", 0.5, 0.2448, 0.5], ["Sn", "1b", 0, 0.5, 0]], "relaxed_in": "r²SCAN", "before_relaxation": {"source": "a calculated one from the Alexandria database", "space_group": "P2/m", "cell": {"a": 7.695, "b": 9.973, "c": 7.8, "beta": 90.81}, "sites": [["Ba", "2m", 0.2624, 0, 0.6859], ["Ba", "2n", 0.275, 0.5, 0.6609], ["Ba", "4o", 0.2174, 0.2235, 0.1704], ["Rh", "1a", 0, 0, 0], ["Au", "2l", 0.5, 0.2457, 0.5], ["Sn", "1b", 0, 0.5, 0]]}}, "notes_on_the_results": {"notes": ["Started from a learned potential's guess instead, DFT relaxes the crystal into another form, with space group Pmmm and 42.15 Å³ per atom, which is 11 meV per atom lower, and which the energy above the hull doesn't count. That form is ferromagnetic, with moments of up to 0.04 μB within atomic spheres.", "That form is given in the lower symmetry that it has within 0.03 Å.", "Neighbours in that form: Ba1 has 2 Au at 3.40 Å, 2 Rh at 3.45 and 3.46 Å and 6 Ba (1 at 3.75, 4 at 3.84 and 1 at 4.21 Å). Ba2 has 2 Au at 3.42 Å, 2 Sn at 3.54 and 3.55 Å and 6 Ba (1 at 3.88, 1 at 4.08 and 4 at 4.14 Å). Ba3 has 1 Rh at 3.18 Å, 1 Sn at 3.54 Å, 2 Au at 3.54 and 3.55 Å and 6 Ba at 3.84 to 4.14 Å. Rh has 8 Ba (4 at 3.18, 2 at 3.45 and 2 at 3.46 Å) [cube]. Au has 8 Ba at 3.40 to 3.55 Å [cube]. Sn has 8 Ba (6 at 3.54 and 2 at 3.55 Å) [cube].", "The other values and the later notes are of the crystal, and not of that form.", "No moments survive from a start with parallel spins."]}, "run_times": {"relaxation_and_ground_state": ["The learned potential PET-MAD, first guess at the structure, which DFT may not use (12 atoms): 13 s on 4 vCPUs (AMD EPYC).", "r²SCAN single point, 4 runs (12 atoms): from 22 s (72 k-points, light settings) to 81 s (24 k-points, spin-polarised) on 4 vCPUs (Intel Xeon), summing to 3.5 min.", "r²SCAN single point, 3 runs (12 atoms, spin-polarised, light settings): from 26 s (60 k-points) to 74 s (72 k-points) on 16 vCPUs (Intel Xeon), summing to 2.2 min.", "r²SCAN relaxation, 7 runs (12 atoms): from 11 s (150 k-points, 2 steps) to 2.9 min (84 k-points, spin-polarised, 6 steps) on 16 vCPUs, summing to 9.9 min.", "r²SCAN single point with band energies (12 atoms, 72 k-points, bands at 138 k-points): 48 s on 16 vCPUs (Intel Xeon).", "r²SCAN single point with density of states (12 atoms, 45 k-points, 360-point k-mesh for the density of states): 11 s on 16 vCPUs (AMD EPYC).", "r²SCAN+SOC single point with density of states (12 atoms, 45 k-points, 360-point k-mesh for the density of states): 2.5 min on 16 vCPUs (Intel Xeon).", "Together these used 4.4 vCPU-hours."]}}